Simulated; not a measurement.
{"film": "amorphous InGaZnO₄", "defect": "an oxygen vacancy", "method": "Plane-wave PAW DFT in VASP 6.6.1, with the potentials In_d, Ga_d_GW, Zn, O and H, at 450 eV, in a periodic amorphous cell of about 72 metal atoms, made self-consistent at the one k-point (¼, ¼, ¼). Each run begins with a rough one in PBEsol, which in a charged cell gives a BRMIX warning, as it starts from neutral atoms. Every run is a single point at a structure that r²SCAN relaxed in our DFT code, in a cell that a learned potential had quenched. A defect's structure is a minimum from a search about one site. It needn't be the lowest there, nor its charge the stable one. The cell has one defect for about 100 O, and a uniform background cancels any charge. Its O are matched to the perfect film's by the least movement, which also names any vacant site, and a distance from the defect is from the nearest of that site and its H. r²SCAN and LAK are meta-GGAs, and HSE06 is a screened hybrid. A quadrupole coupling, as NMR sees it, is C_Q = eQV_zz/h, where V_zz is the largest principal value in size of the electric field gradient at the nucleus, with the atoms at rest and no spin. η is that tensor's asymmetry, from 0 to 1, and near 1 the sign of C_Q means little. Q is 2.85783 for ²H, −25.58 for ¹⁷O, 772 for ¹¹⁵In, 107 for ⁷¹Ga and 122 for ⁶⁷Zn, in mb (Pyykkö, Mol. Phys. 116, 1328, 2018), the last good to 8%. The cores are frozen, so their polarisation is left out. The atoms described are any H, any hydroxyl's O, the nearest metal to any H on metal and, where electrons are trapped, the nearby metal or pair of metals whose spheres gain most s electrons in r²SCAN. Beside an H, those must also match the metals that hold the electrons in our DFT code. If that leaves no O or no metal, the most changed one is added, which is that within 4 Å whose 1s level the defect moves most, up or down. In, Ga and Zn count as bonded to O within 2.65, 2.35 and 2.5 Å, and to H within 2.45, 2.2 and 2.25, and H to O within 1.3.", "film's_making": "The film is modelled by 8 cubic, periodic and stoichiometric cells of 168 atoms, with no surface and no hydrogen of their own. A learned potential cooled each from a melt, at 10 K/ps from 1,900 to 700 K, at no pressure. r²SCAN relaxed the cells to zero pressure, though a cube keeps a shear stress of about 1 GPa, and aged them: it put a vacancy (neutral, and +2) or a proton at each O, or a hydride beside each metal atom, relaxed, undid that and relaxed again, and kept any form that was over 0.04 eV lower with no O–O or metal–metal bond. A wider search can still find lower ones. A sputtered or ALD film isn't made so, and its structure may differ.", "known_errors": "Against PySCF's r²SCAN with all electrons in 11 small molecules, the gradients at In, Ga and Zn were on average 10 to 12% too small with the usual potentials, and 2 to 4% with semicore ones, which free the next s and p shells. With either they were about 4% too small at O, and 3% too large at H. In four cells of amorphous InGaZnO₄, semicore potentials raised In's by 10%, Ga's by 9% and Zn's by 4%. No value here is corrected for that. In five defects' cells with the usual potentials, a cutoff of 600 eV or four k-points moved an element's in r²SCAN by under 1% on average. No larger cell was tried, and no second code has repeated a film.", "lab_check": "Against seven measured couplings of Zn, Ga and O in crystalline oxides and hydroxides, r²SCAN's median miss was 20%, which misses our bar of 15%, LAK's 20% and HSE06's 18%. r²SCAN's were 20 to 26% too small at three Ga, 43% at the one Zn, and up to 17% too large at three O. With semicore potentials, which we tried afterwards, its median miss was 18%. We found none at In or H, or in a film.", "series": "Quadrupole couplings: oxygen vacancies in amorphous InGaZnO₄", "cell": {"name": "cell 4, site 92", "atoms_with_no_defect": "In24 Ga24 Zn24 O96", "side_Å": 12.96, "film's_density_g/cm³": 5.84}, "charge": "0", "metals_about_the_vacant_site_in_the_perfect_film": "In3Zn", "atoms_within_4_Å_of_the_defect_or_described_below,_by_their_numbers_in_this_cell,_xyz_in_Å": "the vacant site: 0.00 0.00 0.00; Zn 64: -1.15 0.55 0.90; In 16: 1.52 0.57 -0.11; In 23: -1.24 -0.55 -1.84; In 10: 0.26 -2.16 1.17; O 144: 1.76 -1.80 -0.25; O 166: -2.56 0.62 -0.58; O 152: -1.50 -1.20 2.00; O 146: -1.48 -2.35 -0.34; O 130: 2.26 0.41 -2.30; O 87: 2.08 2.49 -0.59; O 153: 0.05 -1.97 -2.76; O 114: -2.03 1.59 2.26; O 125: 1.36 -1.41 2.83; O 104: -0.85 0.87 -3.23; Ga 35: 1.33 -2.82 -1.78; O 148: 3.33 0.58 1.33; Ga 40: -2.87 -2.24 1.17", "nuclei": [{"nucleus": "¹⁷O of atom 146", "is": "the most changed O within 4 Å", "neighbours_(and_how_many_O_each_metal_has)": "Ga at 1.89 Å (4 O), Ga at 2.05 Å (5 O), In at 2.32 Å (5 O), In at 2.35 Å (5 O)", "from_the_defect_Å": 2.8, "in_the_perfect_film": "Ga at 1.87 Å (4 O), Ga at 2.02 Å (5 O), In at 2.27 Å (6 O), In at 2.45 Å (6 O)", "moved_from_there_Å": 0.11, "in_the_perfect_film_in_r²SCAN": {"C_Q_MHz": 2.37, "η": 0.99}, "C_Q_MHz": {"r²SCAN": 2.44, "LAK": 2.26, "HSE06": 2.59}, "η": {"r²SCAN": 0.7, "LAK": 0.71, "HSE06": 0.7}}, {"nucleus": "¹¹⁵In of atom 16", "is": "a metal with a share of the trapped electrons", "neighbours": "O at 2.06, 2.31, 2.31 and 2.38 Å; nearest metal Zn at 2.86 Å", "from_the_defect_Å": 1.63, "in_the_perfect_film": "O at 2.06, 2.09, 2.16, 2.17 and 2.25 Å; nearest metal Zn at 3.03 Å", "moved_from_there_Å": 0.58, "s_electrons_gained_in_r²SCAN": 0.12, "in_the_perfect_film_in_r²SCAN": {"C_Q_MHz": -172, "η": 0.67}, "C_Q_MHz": {"r²SCAN": -327, "LAK": -327, "HSE06": -350}, "η": {"r²SCAN": 0.54, "LAK": 0.55, "HSE06": 0.53}}], "other_atoms_within_4_Å": {"columns": "the atom (and its neighbours), its distance from the defect in Å, C_Q in MHz in the perfect film in r²SCAN, the same here in r²SCAN, LAK and HSE06, and η here in r²SCAN", "rows": ["Zn 64 (3 O, was 4 O) 1.56 -31.2 -16.6 -17.4 -17.8 0.65", "In 23 (5 O, was 6 O) 2.29 74 208 203 220 0.19", "In 10 (5 O, was 6 O) 2.47 -125 -180 -177 -190 0.25", "O 144 (In2GaZn) 2.53 2.59 2.81 2.62 3.01 0.41", "O 166 (In2Zn2) 2.70 1.88 2.68 2.55 -2.84 0.98", "O 152 (In2GaZn) 2.77 2.26 2.80 2.62 2.95 0.78", "O 130 (In3Ga) 3.24 1.97 1.79 1.74 1.87 0.80", "O 87 (In3) 3.30 5.06 4.82 4.36 5.16 0.46", "O 153 (In2Ga) 3.39 5.00 5.20 4.82 5.43 0.06", "O 114 (InZn3) 3.43 3.17 3.33 3.05 3.54 0.84", "O 125 (In3) 3.44 4.62 4.67 4.20 4.99 0.55", "O 104 (In3) 3.45 5.02 4.97 4.47 5.29 0.40", "Ga 35 (4 O) 3.59 -12.4 -12.2 -12.1 -12.6 0.48", "O 148 (In2Zn2) 3.63 3.34 2.70 2.54 2.84 0.95", "Ga 40 (5 O) 3.82 -14.9 -13.7 13.7 14.1 1.00"]}, "run_times": ["r²SCAN ground state, with core levels and field gradients, in VASP, 2 runs (167 to 168 atoms): 596 to 1,881 s each on 16 vCPUs (Intel Xeon).", "LAK ground state, with core levels and field gradients, in VASP (167 atoms): 903 s on 16 vCPUs (AMD EPYC).", "HSE06 ground state, with core levels and field gradients, in VASP (167 atoms): 2,377 s on 16 vCPUs (AMD EPYC)."]}